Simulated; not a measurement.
{"material": "I-42d SiO₂(001), distorted by relaxation, on Fm-3m TaN(100)", "what": "A dielectric film's permittivity, and the inverse capacitance of its ideal interface, calculated in r²SCAN+rVV10", "check_against_measurements": "The interface capacitance from this method failed its check against measurements, so it is only an ideal, abrupt interface's and shouldn't be taken for a real device's. On six measured capacitors it did worse than guessing, being about 60 m²/F too low for two of amorphous Al₂O₃, for which sapphire stood in, and from 7 too low to 9 too high for the others. The permittivities were far better than guessing, but also missed the bars that were set beforehand: the static one through a few crystals with soft modes, and the electronic one narrowly.", "cell": {"method": "Both lattices are from r²SCAN+rVV10 in VASP, and the electrode is strained to fit the film. This is the pair's smallest fit, whose faces needn't be those that would grow. The learned potential PET-MAD, with D3's dispersion, relaxed 32 placings and chose the endings and how the two lie. r²SCAN+rVV10 in our DFT code then relaxed the stack to 0.01 eV/Å, within any symmetry that it nearly had, and with the electrode's last 3 Å held where that potential left it. The DFT runs have no spin. It wasn't searched for unstable modes, and nothing tests whether the two would react.", "film": {"bulk_lattice_lengths_A": [4.886, 4.886, 7.298], "atoms": 72, "thickness_between_outer_atoms_A": 21.3, "plane_at_the_interface_before_relaxing": "2 O"}, "electrode": {"bulk_lattice_lengths_A": [4.389, 4.389, 4.389], "atoms": 50, "thickness_between_outer_atoms_A": 9.4, "plane_at_the_interface_before_relaxing": "5 Ta and 5 N", "strain_in_the_plane": "−0.4% and −0.4%"}, "shortest_distance_across": "1.96 Å, from the electrode's Ta to the film's O"}, "warnings": ["Some of these results are doubtful; see the notes after them."], "definitions": "The permittivity is along the film's normal. For a film of thickness t, 1/C per area is t/(ε ε₀) plus this one interface's inverse capacitance, and a capacitor's other interface adds its own. t counts from where the film would begin if all its atoms had the density of its middle, and each Å by which that plane is moved into the film adds 11.29/ε m²/F. A negative value only means that the film acts thinner than t. The added oxide thickness is the same quantity in Å of SiO₂. The electrode's imperfect screening is included. A small part of that, the Fermi level's rise within its bands, was worked out from its levels outside the program. Here t counts from 1.47 Å above the electrode's highest atom. Our DFT code's own output counts t from the input's dielectric_boundary, midway between the two sides, and lacks that small part, so it prints another value.", "with_relaxed_ions": {"method": "r²SCAN+rVV10, on 4×4 k-points with 0.15 eV of Gaussian smearing. A charged sheet over the film draws in 3×10¹² electrons per cm², and the values come from a straight line through the potential's change in the film. The ions relax in its field, at 0 K, with the film free along its normal and in shear but clamped in its plane. Constant forces cancel those that the first relaxation left.", "program": "Our DFT code (PAW, 500 eV)", "known_error": "The permittivity was a median of 4% from measurements at room temperature, on 39 crystals, but four of the five measured above 30 came out 18 to 110% too high. The inverse capacitance failed its check, and in trials on about 40 stacks a thicker film, a tighter relaxation or an electrode's finer k-mesh moved it by up to 0.8 m²/F, but for one that then fell into another structure.", "warnings": ["Some of these results are doubtful; see the notes after them."], "errors_from_the_lines_bend_and_any_leak_alone": {"permittivity": 0.09, "inverse_capacitance_m2_per_F": 0.7}, "static_permittivity": 4.14, "inverse_interface_capacitance_m2_per_F": 1.7, "added_oxide_thickness_A": 0.6, "notes_on_the_results": {"warnings": ["The gate stack's results may be inaccurate because the permittivity varies by 2.1% near the middle of the film. Use a thicker film of one material."]}}, "with_frozen_ions": {"method": "r²SCAN+rVV10, on 4×4 k-points with 0.15 eV of Gaussian smearing. A charged sheet over the film draws in 3×10¹² electrons per cm², and the values come from a straight line through the potential's change in the film. The ions are frozen.", "program": "Our DFT code (PAW, 500 eV)", "known_error": "The permittivity was 5% too high on average, against 36 measured crystals. This inverse capacitance wasn't compared with measurements. A k-mesh twice as fine moved it by up to 0.3 m²/F on ten electrodes. VASP repeated it within 0.5 on five of the six stacks that had a value in both codes.", "errors_from_the_lines_bend_and_any_leak_alone": {"permittivity": 0.003, "inverse_capacitance_m2_per_F": 0.07}, "electronic_permittivity": 2.25, "inverse_interface_capacitance_m2_per_F": 3.0, "added_oxide_thickness_A": 1.0}, "bulk_crystal": {"method": "The dielectric response of the film's bulk crystal in r²SCAN+rVV10, along the film's normal, at 0 K and in a fixed cell", "program": "our DFT code", "known_error": "Against measurements, the electronic value was 5% too high on average (41 crystals). The static one was a median of 5% off (43), but up to 60% too high where a mode is soft, and over three times too high in rutile.", "pressure_at_this_lattice_GPa": -0.3, "static_permittivity": 4.02, "electronic_permittivity": 2.21}, "structure": {"about": "As relaxed above. The first 72 atoms are the film's.", "cell_in_the_plane_A": [[4.886, 4.886], [-4.886, 4.886]], "symbols": "O Si O O Si O O Si O O Si O O Si O O Si O O Si O O Si O O Si O O Si O O Si O O Si O O Si O O Si O O Si O O Si O O Si O O Si O O Si O O Si O O Si O O Si O O Si O O Si O Ta N Ta N Ta N Ta N Ta N Ta N Ta N Ta N Ta N Ta N Ta N Ta N Ta N Ta N Ta N Ta N Ta N Ta N Ta N Ta N Ta N Ta N Ta N Ta N Ta N", "positions_A": "-1.08 7.10 38.23; -0.25 7.68 37.11; 1.57 1.54 36.19; -0.92 7.55 35.57; -2.36 7.13 35.06; 1.71 3.54 34.52; -2.26 6.04 33.87; 2.29 4.88 33.81; 3.52 4.44 32.88; -3.68 4.06 32.87; -0.05 -0.34 31.97; -0.53 5.89 30.91; 0.96 3.66 31.10; 0.42 2.31 30.40; 1.52 1.73 29.38; -0.90 7.08 28.58; 2.43 2.20 28.13; 1.98 3.68 27.68; -2.66 6.08 26.89; 2.64 4.84 26.77; 3.80 4.14 25.88; -3.41 4.15 25.28; 0.00 -0.39 24.74; -0.24 5.95 23.91; 0.93 3.58 24.20; 0.36 2.30 23.40; 1.57 1.65 22.55; -0.93 6.84 21.51; -2.51 7.00 21.23; 1.97 3.65 20.89; -2.94 6.07 19.99; 2.54 4.75 19.85; 3.48 3.93 18.81; -3.73 4.20 18.33; 4.61 3.85 17.62; 0.91 4.38 16.98; -0.04 -0.37 37.16; 0.19 1.09 36.77; 1.31 7.19 36.83; -0.93 2.20 36.84; -2.30 2.33 35.91; -2.21 3.68 35.03; 2.79 5.94 34.92; -2.31 4.45 33.62; -1.08 4.03 32.67; 1.11 5.54 32.93; 0.11 4.79 31.90; 0.13 1.19 31.51; -0.18 8.50 30.66; -0.02 7.07 29.93; 1.51 6.76 29.54; -0.92 2.74 29.60; 2.76 7.22 28.63; -2.58 3.60 27.74; 3.27 6.00 27.70; -2.38 4.55 26.46; -0.88 4.37 25.91; 1.50 5.52 25.84; 0.31 4.87 24.96; -0.19 1.18 24.42; -0.25 8.52 23.40; 0.05 7.06 22.77; 1.57 6.92 22.26; -0.82 2.81 22.43; -1.98 2.35 21.42; -2.23 3.55 20.39; 3.39 5.89 20.64; -2.54 4.67 19.29; -1.22 4.93 18.38; 1.28 5.57 19.22; 0.25 5.45 17.98; 0.02 6.97 17.27; 4.08 4.92 6.36; 2.12 5.89 6.00; 2.14 5.90 8.28; 4.10 4.92 8.50; 3.98 5.02 10.71; 2.05 5.87 10.44; 2.18 5.98 12.72; 4.06 4.90 12.82; 4.24 4.84 15.17; 2.17 5.90 14.96; -1.79 2.96 6.36; -3.74 3.94 6.00; -3.72 3.95 8.28; -1.76 2.97 8.50; -1.79 2.88 10.77; -3.74 3.97 10.68; -3.85 3.98 13.17; -1.85 3.13 12.91; -1.69 2.92 14.93; -3.50 3.93 15.39; 1.14 3.94 6.36; -0.81 4.92 6.00; -0.79 4.92 8.28; 1.17 3.95 8.50; 1.24 3.87 10.82; -0.74 4.79 10.44; -0.82 5.04 12.68; 1.12 4.03 12.99; 1.12 3.87 15.09; -0.81 5.00 14.91; 0.17 6.87 6.36; -1.79 7.85 6.00; -1.77 7.85 8.28; 0.19 6.88 8.50; 0.17 6.77 10.76; -1.67 7.89 10.48; -1.86 7.84 12.74; 0.17 6.95 12.92; 0.26 7.02 15.05; -1.81 7.84 15.02; -2.76 5.89 6.36; 0.17 1.99 6.00; 0.19 1.99 8.28; -2.74 5.90 8.50; -2.60 5.91 10.77; 0.24 1.96 10.63; 0.13 2.03 13.01; -2.81 5.89 12.96; -2.83 5.89 14.99; 0.16 1.96 15.40"}, "notes_on_the_results": {"warnings": ["In the film's middle, bonds have changed by 0.00 Å rms and the spacing by −3.2%. So it is no longer quite the named crystal."]}, "run_times": ["structure search with the learned potential PET-MAD and D3 (122 atoms): 549 s on 16 vCPUs (AMD EPYC).", "r²SCAN+rVV10 relaxation of the stack in our DFT code (122 atoms): 1,453 s on 16 vCPUs (AMD EPYC).", "r²SCAN+rVV10 gating of the stack with frozen ions in our DFT code (122 atoms): 552 s on 16 vCPUs (AMD EPYC).", "r²SCAN+rVV10 gating of the stack with relaxed ions in our DFT code (122 atoms): 1,519 s on 32 vCPUs (AMD EPYC).", "r²SCAN+rVV10 dielectric response of the bulk crystal in our DFT code (6 atoms): 30 s on 16 vCPUs (AMD EPYC)."]}